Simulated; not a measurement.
{"formula": "Y2Zr3Zn2", "space_group": "R3m", "property": "Bader charges", "method": {"name": "r²SCAN, with Bader's analysis of the density", "program": "our DFT code", "known_error": "In our tests on over 100 crystals, our DFT code's and VASP's mean charges of an element differed by 0.01 e in the median, and by about 0.3 e at most, in perchlorates, where our DFT code's match a calculation with all the electrons."}, "notes": ["Sites are numbered by element in the order of the structure's list, and are given only where an element's atoms differ by 0.05 e or more.", "A Bader charge is not an oxidation state: in a salt it's usually smaller, and in an alloy it also counts how the atoms share the space.", "Our own script averages the atoms' charges, and gives any maximum of the density on a bond between two like atoms of a non-metal or metalloid to those atoms.", "Electrons between the atoms, as in an electride, count as an atom's unless the density has a maximum there."], "structure": {"cell": {"a": 4.982, "c": 22.344}, "sites": [["Y", "3a", 0, 0, 0], ["Y", "3a", 0, 0, 0.4324], ["Zr", "3a", 0, 0, 0.1753], ["Zr", "3a", 0, 0, 0.5791], ["Zr", "3a", 0, 0, 0.8448], ["Zn", "3a", 0, 0, 0.2993], ["Zn", "3a", 0, 0, 0.7108]], "relaxed_in": "r²SCAN", "starting_structure": "a calculated one from the Open Quantum Materials Database"}, "values": {"mean_charges_e": {"Y": 1.41, "Zr": -0.02, "Zn": -1.38}, "charges_of_unlike_sites_e": {"Zr1": -0.42, "Zr2": 0.8, "Zr3": -0.44, "Zn1": -1.32, "Zn2": -1.44}, "mean_basin_volumes_Å3": {"Y": 17.8, "Zr": 24.4, "Zn": 25.6}}, "ground_state": {"method": "r²SCAN", "program": "our DFT code", "energy_above_hull_meV_per_atom": 50, "magnetic_order": "none"}, "run_times": {"this_property": ["Our DFT code, r²SCAN single point with Bader charges (7 atoms, 675 k-points): 31 s on 4 vCPUs (AMD EPYC)."]}}